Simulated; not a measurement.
{"formula": "ZrFe4Si2", "space_group": "Pnnm", "property": "magnetic moments under pressure", "method": {"name": "r²SCAN, from cells of slightly less and more volume with the shape and atoms relaxed, at 0 K", "program": "dft", "known_error": "In our tests of r²SCAN on three strongly magnetic metals, the net moment's fall with pressure was within 12% of the measured one in two of them, but three times too small in YFe₂, and in 29 crystals whose d ln m/d ln V was 1 or more, another meta-GGA found no magnetic order in half, and typically differed by a factor of two in the rest."}, "notes": ["The remaining notes are on the crystal's structure and ground state.", "r²SCAN puts the magnetic metals Cr, Fe and Co too low in energy beside many of their compounds, so one that has been made can seem unstable, most of all where that element is among its competing phases.", "r²SCAN can give a metal moments that are too large, or that the real one lacks, and can choose the wrong order."], "structure": {"cell": {"a": 6.433, "b": 7.384, "c": 3.958}, "sites": [["Zr", "2a", 0, 0, 0], ["Fe", "4g", 0.1445, 0.3772, 0], ["Fe", "4g", 0.431, 0.1512, 0], ["Si", "4g", 0.2564, 0.6875, 0]], "relaxed_in": "r²SCAN", "starting_structure": "a calculated one from the Materials Project"}, "values": {"log_moment_slope_with_log_volume": 1.07, "hydrostatic_bulk_modulus_GPa": 149}, "ground_state": {"method": "r²SCAN", "program": "dft", "energy_above_hull_meV_per_atom": 19, "magnetic_order": "ferromagnetic"}, "notes_on_the_results": {"notes": ["With 2% less and more volume (steps of 0.02 in ln V), and the shape and atoms relaxed, in the same magnetic order, the pressure changes by +3.07 and −2.88 GPa, which is a bulk modulus of 149 GPa. Each 1% of volume changes a by 0.30%, b by 0.39% and c by 0.31%.", "The integral of the spin density's size, which is 1.55 μB per atom, changes by −2.21% when squeezed and by +2.06% when stretched, so d ln m/d ln V is 1.07. The net moment changes by −0.211 and +0.187 μB per formula unit.", "The remaining notes are on the crystal's structure and ground state.", "The crystal's relaxation began in space group P4_2/mnm with 14 atoms in the primitive cell, and didn't keep that symmetry."]}, "run_times": {"this_property": ["r²SCAN relaxation in a fixed cell, 8 runs (14 atoms, 480 k-points, spin-polarised): from 24 s (2 steps) to 45 s (4 steps) on 16 vCPUs (AMD EPYC), summing to 4.8 min."]}}